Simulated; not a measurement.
{"formula": "C7H14O2Cl2", "space_group": "P1", "property": "dielectric response", "method": {"name": "r²SCAN perturbation theory for the field, and r²SCAN+rVV10 finite displacements for the vibrations, at 0 K", "program": "dft"}, "notes": ["Harmonic stretches of bonds to H lie several per cent above the real ones.", "Any group that turns in the real crystal, and would add to the static permittivity, is held here in one orientation.", "The indices and the reflectance, at normal incidence, hold well below the gap and above the vibrations, and the polarisability is by Clausius and Mossotti's relation. A single permittivity is a mean over directions, and the single index and the reflectance follow from the mean electronic permittivity. The principal indices are listed lowest first, and the birefringence is their spread.", "Tensors have x along a and y in the plane of a and b, and a Born tensor is that of the atom at its site's listed position, with a row for each direction of the field. An element's sites are numbered in the structure's order.", "The listed frequencies are harmonic, at Γ and transverse, with each degenerate set given once. Stability away from Γ wasn't calculated.", "The static permittivity is for a cell that keeps its shape, so it leaves out any part from a piezoelectric strain.", "The remaining notes are on the crystal's structure and ground state.", "In a crystal of molecules, the gap in r²SCAN+rVV10 was typically 35 to 45% narrower than by G₀W₀ in our tests."], "values": {"static_permittivity": 2.96, "electronic_permittivity": 2.47, "ionic_permittivity": 0.48, "refractive_index": 1.57, "principal_refractive_indices": [1.54, 1.575, 1.602], "birefringence": 0.062, "reflectance_below_the_gap": 0.05, "electronic_polarisability_Å3_per_formula_unit": 18.3, "static_permittivity_tensor": [[2.94, 0.09, 0.11], [0.09, 2.86, 0.13], [0.11, 0.13, 3.06]], "electronic_permittivity_tensor": [[2.56, -0.02, -0.01], [-0.02, 2.41, 0.05], [-0.01, 0.05, 2.45]], "born_charges_e": [{"site": "C1", "mean": 0.51, "tensor": [[0.09, 0.03, 0.1], [-0.04, 0.27, 0.19], [-0.06, 0.11, 1.17]]}, {"site": "C2", "mean": 0.54, "tensor": [[1.18, 0.31, -0.2], [0.39, 0.21, -0.08], [-0.3, -0.22, 0.24]]}, {"site": "C3", "mean": -0.01, "tensor": [[-0.02, -0.12, 0.01], [-0.09, 0.07, 0], [0.1, 0.01, -0.07]]}, {"site": "C4", "mean": 0.09, "tensor": [[0.18, 0, -0.02], [0.02, 0.06, 0], [0.02, -0.01, 0.03]]}, {"site": "C5", "mean": -0.01, "tensor": [[0.02, 0.04, -0.06], [0.09, -0.07, -0.04], [-0.01, -0.05, 0.01]]}, {"site": "C6", "mean": 0.54, "tensor": [[1.03, -0.41, 0.27], [-0.49, 0.44, -0.18], [0.32, -0.03, 0.15]]}, {"site": "C7", "mean": 0.53, "tensor": [[0.11, 0.09, 0.01], [0.1, 0.82, 0.38], [-0.05, 0.5, 0.65]]}, {"site": "H1", "mean": 0.0, "tensor": [[-0.04, 0.13, -0.04], [0.11, 0.04, -0.01], [-0.1, 0.03, 0]]}, {"site": "H2", "mean": -0.05, "tensor": [[-0.12, 0.08, -0.03], [0.03, -0.04, 0.05], [-0.02, 0.05, 0.01]]}, {"site": "H3", "mean": -0.04, "tensor": [[-0.09, -0.05, 0.01], [-0.04, -0.03, 0.04], [-0.01, 0.03, 0.01]]}, {"site": "H4", "mean": -0.01, "tensor": [[-0.06, 0.07, -0.11], [0.14, 0.03, -0.02], [-0.04, -0.08, 0]]}, {"site": "H5", "mean": 0.0, "tensor": [[-0.06, -0.16, 0.03], [-0.11, 0.06, -0.03], [0.13, 0.02, 0.01]]}, {"site": "H6", "mean": 0.01, "tensor": [[-0.06, -0.09, 0.09], [-0.12, 0.02, -0.02], [0.04, -0.05, 0.05]]}, {"site": "H7", "mean": 0.6, "tensor": [[0.94, 0.29, 0.26], [0.36, 0.4, 0.07], [0.44, 0.09, 0.45]]}, {"site": "H8", "mean": -0.01, "tensor": [[-0.02, 0.09, -0.06], [0.13, -0.01, 0.06], [-0.09, 0.06, 0]]}, {"site": "H9", "mean": 0.02, "tensor": [[-0.02, -0.04, 0.05], [-0.1, 0.07, -0.01], [0.07, 0.01, 0]]}, {"site": "H10", "mean": 0.02, "tensor": [[-0.02, -0.06, 0], [-0.14, -0.02, -0.04], [0.05, -0.05, 0.11]]}, {"site": "H11", "mean": 0.6, "tensor": [[0.92, -0.25, -0.32], [-0.3, 0.45, 0.12], [-0.43, 0.17, 0.44]]}, {"site": "H12", "mean": 0.03, "tensor": [[0.01, 0.03, -0.04], [0.09, 0.13, 0.01], [-0.1, 0.02, -0.06]]}, {"site": "H13", "mean": 0.0, "tensor": [[0.02, 0.08, -0.02], [0.14, -0.03, 0.01], [-0.07, -0.01, 0.02]]}, {"site": "H14", "mean": -0.01, "tensor": [[-0.06, -0.09, 0.06], [-0.14, -0.01, 0.02], [0.07, 0.03, 0.05]]}, {"site": "O1", "mean": -1.09, "tensor": [[-1.02, -0.08, -0.02], [-0.08, -1.2, -0.35], [-0.07, -0.59, -1.06]]}, {"site": "O2", "mean": -1.11, "tensor": [[-1.09, 0.02, 0.05], [-0.02, -0.74, -0.29], [0.12, -0.16, -1.5]]}, {"site": "Cl1", "mean": -0.59, "tensor": [[-0.91, 0.24, -0.15], [0.37, -0.47, 0.09], [-0.22, 0.1, -0.39]]}, {"site": "Cl2", "mean": -0.56, "tensor": [[-0.91, -0.16, 0.15], [-0.29, -0.44, 0.04], [0.21, 0.03, -0.35]]}], "infrared_active_frequencies_cm-1": [53, 64, 75, 89, 93, 117, 140, 148, 174, 202, 228, 264, 283, 335, 346, 377, 416, 464, 512, 578, 597, 609, 728, 750, 780, 842, 942, 967, 999, 1012, 1039, 1061, 1069, 1083, 1091, 1112, 1122, 1169, 1210, 1228, 1235, 1278, 1285, 1310, 1326, 1334, 1341, 1386, 1396, 1406, 1411, 1436, 1454, 1462, 1463, 1478, 1486, 1493, 2987, 2994, 3000, 3007, 3010, 3035, 3047, 3057, 3065, 3065, 3078, 3094, 3296, 3428], "permittivity_that_each_adds": [0.06, 0.03, 0.01, 0.1, 0.02, 0.02, 0.02, 0.0, 0.01, 0.01, 0.01, 0.0, 0.01, 0.0, 0.02, 0.01, 0.01, 0.0, 0.01, 0.0, 0.02, 0.01, 0.03, 0.0, 0.01, 0.0, 0.0, 0.0, 0.0, 0.01, 0.01, 0.0, 0.0, 0.0, 0.01, 0.0, 0.0, 0.0, 0.0, 0.0, 0.0, 0.0, 0.0, 0.0, 0.0, 0.0, 0.0, 0.0, 0.0, 0.0, 0.0, 0.0, 0.0, 0.0, 0.0, 0.0, 0.0, 0.0, 0.0, 0.0, 0.0, 0.0, 0.0, 0.0, 0.0, 0.0, 0.0, 0.0, 0.0, 0.0, 0.01, 0.01], "other_optical_frequencies_cm-1": [], "highest_polar_longitudinal_frequency_cm-1": 3441}, "structure": {"cell": {"a": 4.953, "b": 5.116, "c": 9.353, "alpha": 84.75, "beta": 81.39, "gamma": 84.91}, "sites": [["C", "1a", 0, 0, 0], ["C", "1a", -0.004, 0.752, 0.9241], ["C", "1a", 0.0878, 0.7878, 0.7621], ["C", "1a", 0.1437, 0.5294, 0.6904], ["C", "1a", 0.2196, 0.5711, 0.5265], ["C", "1a", 0.3085, 0.3187, 0.454], ["C", "1a", 0.342, 0.3577, 0.2903], ["H", "1a", 0.0409, 0.662, 0.4788], ["H", "1a", 0.1164, 0.5907, 0.9754], ["H", "1a", 0.1701, 0.1652, 0.4932], ["H", "1a", 0.1476, 0.4491, 0.2597], ["H", "1a", 0.2056, 0.0693, 0.9702], ["H", "1a", 0.2761, 0.8911, 0.7451], ["H", "1a", 0.2469, 0.0423, 0.2108], ["H", "1a", 0.3109, 0.4132, 0.7367], ["H", "1a", 0.3823, 0.7063, 0.4981], ["H", "1a", 0.5003, 0.4937, 0.2515], ["H", "1a", 0.758, 0.0028, 0.1871], ["H", "1a", 0.8515, 0.1516, 0.9621], ["H", "1a", 0.9326, 0.9163, 0.7125], ["H", "1a", 0.9628, 0.4159, 0.7148], ["O", "1a", 0.4159, 0.1198, 0.2228], ["O", "1a", 0.9524, 0.9555, 0.1534], ["Cl", "1a", 0.636, 0.1802, 0.5067], ["Cl", "1a", 0.6484, 0.6466, 0.9581]], "relaxed_in": "r²SCAN+rVV10", "starting_structure": "a measured one from the Crystallography Open Database"}, "ground_state": {"method": "r²SCAN+rVV10", "program": "dft", "energy_above_hull_meV_per_atom": 132, "magnetic_order": "none"}, "notes_on_the_results": {"notes": ["Of the 0.48 that the ions add to the mean permittivity, 0.10 comes from the vibration at 89 cm⁻¹ (kinetic energy 33% Cl, 30% C, 25% O and 11% H) and 0.06 from that at 53 cm⁻¹ (53% Cl, 21% O and 19% C). The polar vibrations' mean frequency, weighted by what each adds and taken over inverse squares, is 102 cm⁻¹.", "The lowest optical vibration's kinetic energy is 53% Cl, 21% O and 19% C, and the highest one's 94% H.", "The remaining notes are on the crystal's structure and ground state.", "Its volume ends 5% smaller than in the measured structure from which it began. The calculation leaves out thermal and zero-point expansion."], "on_the_method": {"known_error": "In our tests against measurements, in r²SCAN, electronic permittivities of main-group and closed-shell compounds were typically 4% too high (65 crystals), and static ones under 20 were 4% off (85, mostly measured at room temperature), but no tested crystal was molecular or hydrogen-bonded."}}, "run_times": {"this_property": ["r²SCAN+rVV10 finite-difference Γ-point phonons with their ground state (25 atoms, 40 k-points): 7.3 min on 16 vCPUs (Intel Xeon).", "r²SCAN DFPT permittivity and Born charges with their ground state (25 atoms, 40 k-points, further k-points of its own for the field's response): 24 s on 16 vCPUs (Intel Xeon).", "Together these used 2.0 vCPU-hours."]}}